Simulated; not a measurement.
{"formula": "Ba3RhZn", "space_group": "Pmmn", "property": "one free layer's structure and bands, and the energy to peel it off the crystal", "method": {"name": "r²SCAN+rVV10", "program": "dft", "known_error": "In our tests its exfoliation energies lay within the wide scatter of measurements for three crystals and 35% under the one measurement for a fourth, and of gapless layers only graphene has been compared, whose work function it put 0.3 eV too low."}, "notes": ["The layer's values leave out spin–orbit coupling.", "The layer was relaxed with about 14 Å of vacuum between its images, keeping its symmetry, and wasn't tested for distortions or unstable vibrations. Its cell is converged to about 0.3% by its stress, with any steps made between relaxations in fixed cells.", "The space group and the ground state are the bulk crystal's, as are the sizes of the errors in the later notes, though their warnings about the method hold for the layer too."], "caution": "Some of these results are doubtful; see the notes after them.", "structure": {"free_layer": {"layer_group_in_its_standard_setting": "pm2m", "cell": {"a": 4.223, "b": 7.744, "gamma": 90.0}, "columns": ["element", "x", "y", "height_Å"], "atoms": [["Ba", 0.0, 0.6133, -2.033], ["Ba", 0.0, 0.1702, 0.0], ["Ba", 0.0, 0.6133, 2.033], ["Rh", 0.5, 0.5025, 0.0], ["Zn", 0.5, 0.8179, 0.0]], "relaxed_in": "r²SCAN+rVV10"}, "bulk_crystal": {"origin_choice": 2, "cell": {"a": 4.371, "b": 11.296, "c": 7.575}, "sites": [["Ba", "2a", 0.25, 0.25, 0.1714], ["Ba", "4e", 0.25, 0.0687, 0.7381], ["Rh", "2b", 0.25, 0.75, 0.1436], ["Zn", "2b", 0.25, 0.75, 0.4716]], "relaxed_in": "r²SCAN+rVV10", "starting_structure": "a calculated one from the Alexandria database"}}, "values": {"exfoliation_energy_meV_per_Å2": 41.0, "exfoliation_energy_meV_per_atom": 272, "layer_band_gap_eV": 0.0, "layer_states_at_fermi_level_per_eV_per_atom": 0.88, "layer_work_function_eV": 2.08, "layer_magnetic_order": "none", "layer_thickness_between_outermost_nuclei_Å": 4.07, "layer_strain_when_freed_percent": {"least": -3.4, "greatest": 2.2}, "layer_spacing_in_the_crystal_Å": 5.65, "shortest_contact_between_layers_Å": 4.13}, "ground_state": {"method": "r²SCAN+rVV10", "program": "dft", "energy_above_hull_meV_per_atom": 78, "magnetic_order": "none"}, "notes_on_the_results": {"notes": ["Those differ slightly, which adds to the error of any difference between the runs, and can by itself fail a check.", "The shortest contact between the crystal's layers is Ba–Zn, which may be partly a chemical bond, unlike those in the van der Waals crystals of our tests."]}, "run_times": {"this_property": ["r²SCAN+rVV10 single point, 3 runs (10 atoms, 624 k-points): 14 to 29 s each on 16 vCPUs (AMD EPYC), summing to 62 s.", "r²SCAN+rVV10 single point, 2 runs (5 atoms, cell with vacuum): 32 s (91 k-points) and 62 s (104 k-points) on 4 vCPUs.", "r²SCAN+rVV10 single point, 2 runs (5 atoms, 104 k-points, spin-polarised, cell with vacuum): 1.9 to 2.0 min each on 16 vCPUs (AMD EPYC).", "r²SCAN+rVV10 relaxation in a fixed cell, 5 runs (5 atoms, 104 k-points, cell with vacuum): from 37 s to 86 s (both of those: 4 steps) on 16 vCPUs, summing to 5.0 min.", "r²SCAN+rVV10 single point with band energies (5 atoms, 91 k-points, bands at 110 k-points, cell with vacuum): 49 s on 16 vCPUs (Intel Xeon).", "Together these used 3.0 vCPU-hours."]}}